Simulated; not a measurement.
{"material": "C2/m NbAs₂(001) on Pm-3m ScPd₃(111)", "family": "joints between two conductors", "design": {"substrate": "ScPd3", "film": "NbAs2", "fit": 1}, "method": "One abrupt interface between two stoichiometric slabs in vacuum, at 0 K, with the film strained to the substrate. Indices are on the axes of each space group's standard setting. Each crystal was relaxed beforehand in r²SCAN+rVV10 in VASP. The learned potential PET-MAD ranked its faces and endings, and with D3 chose the arrangement, and but for magnetic metals and some other magnets set the film's thinning and inner displacements and each slab's far face, which DFT holds as they are. r²SCAN+rVV10 in our DFT code (PAW, 480 eV, dipole correction) relaxed up to 6 Å on each side of the interface, and the same atoms of each slab alone, for up to three pairs of endings. The values are those of the pair with the highest work of separation less the cost of its two cuts, which is the potential's less what the bare slabs gain in DFT.", "check_against_measurements": {"summary": "The works were compared with published values for 30 pairs. The 6 pairs of solid elements, whose values rest on estimated surface energies, were 0.27 J/m² off (root mean square), but the 24 of a metal on a carbide, nitride or boride, mostly measured as liquid drops and then raised by 28% (the median by which the solid metals' calculated surface energies exceed their liquids' measured surface tensions), were 1.3 J/m² too high on average, and their differences hardly beat predicting none (1.15 against 1.26 J/m²). The work functions of 41 faces, nearly all of elements, were 0.31 eV off, and 0.11 eV too low on average. Works between other compounds, and the distance, are unchecked. About a fifth of the library was added after this comparison: most of its magnets, ordered alloys and semimetals, every crystal of over 24 atoms, and those with Pr, Nd or a noble gas.", "properties": {"work of separation": {"bar": "missed, with an error in a change of 1.18 J/m², against a bar of 0.45 and 1.44 for predicting no change", "least_change_taken_as_resolved": "1.45 J/m²"}, "contact potential": {"bar": "missed, with an error in a change of 0.41 eV, against a bar of 0.30 and 0.82 for predicting no change", "least_change_taken_as_resolved": "0.45 eV"}}}, "warnings": ["Nothing tests how far the two crystals would react in time, or whether this interface could be grown. Other faces, endings or oxygen contents can give very different values."], "caution": "Some of these results are doubtful; see the notes after them.", "substrate": {"formula": "ScPd3", "space_group": "Pm-3m", "lattice_lengths_A": [3.966, 3.966, 3.966], "face": "(111)", "cells_in_the_ending": 1, "outer_planes_before_relaxing": "ScPd₃, ScPd₃ at 2.3 Å", "on_the_relaxed_bare_face": "each element's outermost atom lies at a depth of 0.0 Å for Pd and 0.1 Å for Sc", "bare_work_function_eV": 4.51}, "film": {"formula": "NbAs2", "space_group": "C2/m", "lattice_lengths_A": [9.362, 3.405, 7.82], "face": "(001)", "cells_in_the_ending": 1, "outer_planes_before_relaxing": "Nb, As at 0.6 Å, As at 2.1 Å, Nb at 2.7 Å", "on_the_relaxed_bare_face": "each element's outermost atom lies at a depth of 0.0 Å for As and 0.3 Å for Nb", "note": "The lattice lengths are the unstrained crystal's, and the bare levels the strained film's.", "bare_work_function_eV": 4.0}, "fit": "5 cells of NbAs₂(001) on 3 of ScPd₃(111), with [150] along [1-21], in 81.7 Å² and 132 atoms; the film is strained by +3.8% and −1.2% in the plane and −0.6% along its normal", "values": {"work_of_separation_J_per_m2": 3.22, "shortest_distance_across_A": 2.45, "contact_potential_eV": -0.51}, "standard_errors": {}, "definitions": {"work_of_separation_J_per_m2": "The energy to part the interface into two relaxed slabs, with the film still strained.", "shortest_distance_across_A": "The shortest distance between an atom of the substrate and one of the film.", "contact_potential_eV": "The film's work function less the substrate's, on the bare faces that join."}, "search": ["the learned potential PET-MAD, with D3's dispersion, relaxed 48 placings of 3 pairs of endings, and has a work of separation of 3.29 J/m² for this one", "ScPd₃ ends, before relaxing and in one cell of its face, in ScPd₃, ScPd₃ at 2.3 Å", "NbAs₂ ends, before relaxing and in one cell of its face, in Nb, As at 0.6 Å, As at 2.1 Å, Nb at 2.7 Å"], "other_endings": ["in the same DFT with NbAs₂ ending in As, Nb at 1.9 Å, As at 2.5 Å, which ranks 0.44 J/m² behind: contact potential +0.61 eV and work of separation 2.87 J/m², with a bare work function of 5.13 eV for NbAs₂ and As–Pd nearest across (its joined cell's furthest atom, of As, moved 0.60 Å)", "in the same DFT with NbAs₂ ending in As, As at 0.4 Å, Nb at 2.3 Å, As at 2.9 Å, which ranks 0.92 J/m² behind: contact potential +0.58 eV and work of separation 2.31 J/m², with a bare work function of 5.09 eV for NbAs₂ and As–Pd nearest across (its joined cell's furthest atom, of As, moved 0.44 Å)"], "bonding": "shortest distance across 2.45 Å (Nb–Pd, the film's atom first); contacts within 1.17 times their covalent radii and 0.7 Å of both atoms' shortest: Nb–Pd 13.5 per nm² at 2.45–3.19 Å, As–Pd 3.7 per nm² at 2.54–2.65 Å, As–Sc 4.9 per nm² at 2.84–3.14 Å", "structure": {"cell_A": [[0.0, 9.714, 0.0], [-8.413, -4.857, 0.0], [0.0, 0.0, 38.4]], "symbols": "Sc Pd Pd Pd Sc Pd Pd Pd Sc Pd Pd Pd Sc Pd Pd Pd Sc Pd Pd Pd Sc Pd Pd Pd Sc Pd Pd Pd Sc Pd Pd Pd Sc Pd Pd Pd Sc Pd Pd Pd Sc Pd Pd Pd Sc Pd Pd Pd Sc Pd Pd Pd Sc Pd Pd Pd Sc Pd Pd Pd Sc Pd Pd Pd Sc Pd Pd Pd Sc Pd Pd Pd As As Nb As As Nb As As Nb As As Nb As As Nb As As Nb As As Nb As As Nb As As Nb As As Nb As As Nb As As Nb As As Nb As As Nb As As Nb As As Nb As As Nb As As Nb As As Nb As As Nb", "substrate_atoms": 72, "positions_from_the_learned_potential_A": [[-2.81, 1.62, 6.61], [-7.0, 4.04, 6.54], [-5.61, 1.64, 6.54], [-4.23, 4.04, 6.54], [-5.61, 3.24, 8.77], [-1.4, 0.81, 8.8], [-2.81, 3.24, 8.8], [-4.21, 0.81, 8.8], [-0.0, 0.0, 11.08], [-4.21, 2.43, 11.08], [-2.8, -0.0, 11.08], [-7.01, 2.43, 11.08], [-2.8, 1.62, 13.37], [-7.01, 4.05, 13.37], [-5.61, 1.62, 13.37], [-4.21, 4.05, 13.37], [-5.61, 3.23, 15.66], [-1.38, 0.82, 15.69], [-2.81, 3.24, 15.71], [-4.19, 0.81, 15.64], [-5.63, 0.0, 17.95], [-4.15, 2.35, 17.97], [-5.65, 4.94, 17.97], [-1.41, 2.44, 18.16], [-5.61, -3.23, 6.61], [-1.39, 4.04, 6.54], [-0.0, 1.64, 6.54], [-7.03, -0.82, 6.54], [-0.01, 3.24, 8.77], [-4.21, 5.67, 8.8], [-5.61, -1.61, 8.8], [-7.01, -4.04, 8.8], [-2.8, 4.86, 11.08], [-7.01, -2.43, 11.08], [-5.61, 4.86, 11.08], [-1.4, 2.43, 11.08], [-5.61, -3.24, 13.37], [-1.4, 4.05, 13.37], [-0.0, 1.62, 13.37], [-7.01, -0.81, 13.37], [-0.05, 3.21, 15.58], [-4.21, 5.65, 15.71], [-5.59, -1.61, 15.69], [-7.0, -4.04, 15.65], [-0.01, 9.69, 17.95], [-7.09, -2.36, 17.84], [-0.01, 4.93, 17.75], [-4.19, 7.27, 18.17], [-0.0, 6.48, 6.61], [-4.19, -0.82, 6.54], [-2.81, 6.5, 6.54], [-1.43, -0.82, 6.54], [-2.81, -1.62, 8.77], [-7.01, 0.81, 8.8], [-0.0, 8.1, 8.8], [-1.41, 5.67, 8.8], [-5.61, 0.0, 11.08], [-1.4, 7.29, 11.08], [0.0, 4.86, 11.08], [-4.21, 7.29, 11.08], [0.0, 6.48, 13.37], [-4.21, -0.81, 13.37], [-2.8, 6.48, 13.37], [-1.4, 8.9, 13.37], [-2.85, 8.05, 15.58], [-6.97, 0.83, 15.62], [-8.37, 3.26, 15.62], [-1.43, 5.65, 15.58], [-2.82, 4.84, 18.03], [-1.35, 7.25, 17.74], [-2.79, -0.11, 17.82], [-7.0, 2.44, 18.03], [-2.77, 2.91, 31.86], [-0.44, 2.31, 31.45], [-1.97, 3.37, 29.4], [-7.98, -0.1, 28.92], [-0.72, 2.15, 27.34], [-3.37, 2.56, 26.8], [-8.35, -0.3, 24.93], [-2.07, 3.34, 24.58], [-1.99, 1.43, 22.7], [-8.01, -2.08, 22.2], [-2.44, 3.14, 20.53], [-0.03, 4.42, 20.2], [-6.14, -0.98, 31.86], [-3.81, -1.57, 31.45], [-5.33, -0.51, 29.4], [-2.93, 0.87, 28.92], [-4.08, -1.73, 27.34], [-6.74, -1.33, 26.8], [-3.3, 0.68, 24.93], [-5.43, -0.55, 24.58], [-5.35, -2.46, 22.7], [-3.0, -1.06, 22.2], [-5.75, -0.72, 20.64], [-3.31, 0.68, 20.19], [-1.09, -0.0, 31.86], [-7.17, 4.25, 31.45], [-0.28, 0.46, 29.4], [-6.3, -3.01, 28.92], [-7.45, 4.1, 27.34], [-1.69, -0.35, 26.8], [-6.67, -3.21, 24.93], [-0.38, 0.41, 24.58], [-0.3, 8.21, 22.7], [-6.35, 4.74, 22.2], [-0.69, 0.21, 20.65], [-6.67, -3.23, 20.19], [-4.45, 5.82, 31.86], [-2.13, 5.23, 31.45], [-3.65, 6.29, 29.4], [-1.25, 7.67, 28.92], [-2.4, 5.07, 27.34], [-5.06, 5.47, 26.8], [-1.62, 7.48, 24.93], [-3.74, 6.23, 24.58], [-3.68, 4.34, 22.7], [-1.3, 5.71, 22.19], [-4.1, 6.01, 20.53], [-1.78, 7.45, 20.2], [-7.82, 1.94, 31.86], [-5.49, 1.34, 31.45], [-7.01, 2.4, 29.4], [-4.61, 3.79, 28.92], [-5.76, 1.18, 27.34], [-0.01, 6.45, 26.8], [-4.99, 3.59, 24.93], [-7.11, 2.36, 24.58], [-7.05, 0.47, 22.7], [-4.66, 1.83, 22.2], [-7.56, 2.1, 20.5], [-5.17, 3.48, 20.16]], "relaxed_positions_A": [[-2.81, 1.62, 6.61], [-7.0, 4.04, 6.54], [-5.61, 1.64, 6.54], [-4.23, 4.04, 6.54], [-5.61, 3.24, 8.77], [-1.4, 0.81, 8.8], [-2.81, 3.24, 8.8], [-4.21, 0.81, 8.8], [0.0, 0.0, 11.08], [-4.21, 2.43, 11.08], [-2.8, 0.0, 11.08], [-7.01, 2.43, 11.08], [-2.8, 1.62, 13.37], [-7.01, 4.05, 13.37], [-5.61, 1.62, 13.37], [-4.21, 4.05, 13.37], [-5.62, 3.22, 15.65], [-1.39, 0.82, 15.71], [-2.8, 3.24, 15.73], [-4.19, 0.8, 15.64], [-5.61, -0.02, 17.9], [-4.17, 2.34, 17.96], [-5.66, 4.93, 17.97], [-1.45, 2.42, 18.2], [-5.61, -3.23, 6.61], [-1.39, 4.04, 6.54], [-0.0, 1.64, 6.54], [-7.03, -0.82, 6.54], [-0.01, 3.24, 8.77], [-4.21, 5.67, 8.8], [-5.61, -1.61, 8.8], [-7.01, -4.04, 8.8], [-2.8, 4.86, 11.08], [-7.01, -2.43, 11.08], [-5.61, 4.86, 11.08], [-1.4, 2.43, 11.08], [-5.61, -3.24, 13.37], [-1.4, 4.05, 13.37], [0.0, 1.62, 13.37], [-7.01, -0.81, 13.37], [-0.05, 3.22, 15.57], [-4.2, 5.65, 15.73], [-5.59, -1.63, 15.71], [-7.0, -4.04, 15.65], [-0.01, 9.71, 17.91], [-7.12, -2.37, 17.86], [-0.01, 4.93, 17.76], [-4.24, 7.25, 18.19], [-0.0, 6.48, 6.61], [-4.19, -0.82, 6.54], [-2.81, 6.5, 6.54], [-1.43, -0.82, 6.54], [-2.81, -1.62, 8.77], [-7.01, 0.81, 8.8], [-0.0, 8.1, 8.8], [-1.41, 5.67, 8.8], [-5.61, 0.0, 11.08], [-1.4, 7.29, 11.08], [0.0, 4.86, 11.08], [-4.21, 7.29, 11.08], [0.0, 6.48, 13.37], [-4.21, -0.81, 13.37], [-2.8, 6.48, 13.37], [-1.4, 8.9, 13.37], [-2.84, 8.05, 15.57], [-6.97, 0.83, 15.65], [-8.37, 3.25, 15.65], [-1.43, 5.65, 15.59], [-2.81, 4.85, 17.96], [-1.34, 7.24, 17.76], [-2.8, -0.12, 17.85], [-6.97, 2.44, 18.13], [-2.76, 2.91, 31.92], [-0.43, 2.32, 31.5], [-1.96, 3.38, 29.46], [-7.97, -0.09, 28.98], [-0.71, 2.16, 27.4], [-3.36, 2.56, 26.85], [-8.34, -0.29, 24.98], [-2.1, 3.31, 24.62], [-2.0, 1.41, 22.74], [-7.99, -2.07, 22.21], [-2.38, 3.16, 20.56], [0.02, 4.45, 20.17], [-6.13, -0.97, 31.92], [-3.8, -1.57, 31.5], [-5.32, -0.51, 29.46], [-2.92, 0.88, 28.98], [-4.07, -1.73, 27.4], [-6.73, -1.32, 26.85], [-3.29, 0.68, 24.98], [-5.46, -0.58, 24.62], [-5.36, -2.47, 22.73], [-2.97, -1.05, 22.21], [-5.72, -0.72, 20.66], [-3.29, 0.72, 20.18], [-1.08, 0.0, 31.92], [-7.16, 4.26, 31.5], [-0.27, 0.46, 29.46], [-6.29, -3.01, 28.98], [-7.44, 4.1, 27.4], [-1.68, -0.35, 26.85], [-6.66, -3.21, 24.98], [-0.41, 0.39, 24.62], [-0.31, 8.2, 22.74], [-6.32, 4.74, 22.21], [-0.67, 0.23, 20.66], [-6.61, -3.23, 20.18], [-4.44, 5.83, 31.92], [-2.12, 5.23, 31.5], [-3.64, 6.29, 29.46], [-1.24, 7.68, 28.98], [-2.39, 5.07, 27.4], [-5.05, 5.48, 26.85], [-1.61, 7.48, 24.98], [-3.77, 6.21, 24.61], [-3.69, 4.31, 22.71], [-1.28, 5.71, 22.18], [-4.05, 6.04, 20.54], [-1.74, 7.47, 20.17], [-7.81, 1.94, 31.92], [-5.48, 1.34, 31.5], [-7.0, 2.41, 29.46], [-4.6, 3.79, 28.98], [-5.75, 1.19, 27.4], [0.0, 6.45, 26.85], [-4.98, 3.59, 24.98], [-7.14, 2.33, 24.63], [-7.06, 0.45, 22.73], [-4.65, 1.84, 22.21], [-7.53, 2.11, 20.58], [-5.1, 3.52, 20.13]], "largest_force_eV_per_A": 0.037}, "notes_on_the_results": {"warnings": ["NbAs₂ has few states at its Fermi level, which its faces, strain or doping can therefore move, and it's calculated without spin–orbit coupling.", "Alone, the slab of NbAs₂ has rearranged, moving an atom of Nb by 1.2 Å. Its bare levels are that slab's, and the work is measured against it."]}, "run_times": ["structure search with the learned potential PET-MAD and D3 (132 atoms): 202 s on 16 vCPUs (Intel Xeon).", "r²SCAN+rVV10 relaxation of a slab in our DFT code, 7 runs (60 to 132 atoms): 40 to 730 s each on 16 vCPUs (AMD EPYC, Intel Xeon).", "r²SCAN+rVV10 single point of a slab in our DFT code, 3 runs (132 atoms): 436 to 730 s each on 60 vCPUs (AMD EPYC, Intel Xeon).", "r²SCAN+rVV10 single point of a slab in our DFT code, 4 runs (60 to 72 atoms): 85 to 399 s each on 16 vCPUs (Intel Xeon)."]}